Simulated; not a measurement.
{"formula": "WO3", "space_group": "P-1", "property": "point defect", "of": {"defect": "S on O's site", "site": ["O", "2i", 0.2154, 0.0342, 1.0052]}, "method": {"name": "r²SCAN supercell at one k-point, searched from several starting structures in PBEsol, relaxed in VASP, given its energies by single points in our DFT code, corrected for its size, and set against HSE06's band edges", "program": "VASP 6.6.1 for the supercells' structures, with our DFT code for their energies, our DFT code for the band edges and the permittivity, and pydefect 0.10.1 for the correction", "known_error": "This sort of defect wasn't checked systematically, but donors' levels deeper than 0.1 eV were 0.4 eV from measured ones on average, and anion vacancies' 0.6 eV; formation energies were 0.5 eV off for Schottky and Frenkel pairs, nearly all in halides, and a like calculation of neutral oxygen vacancies was 0.8 eV off. All those tests but the oxygen vacancies' had VASP's energies for the supercells, and not our DFT code's. The cells weren't relaxed again in our DFT code, which would usually change the energies only slightly."}, "notes": ["The remaining notes are on the crystal's structure and ground state.", "The gap in r²SCAN is typically 20 to 30% too narrow, by our tests."], "caution": "Some of these results are doubtful; see the notes after them.", "structure": {"cell": {"a": 7.361, "b": 7.525, "c": 7.734, "alpha": 89.02, "beta": 89.31, "gamma": 89.33}, "sites": [["W", "2i", 0.2429, 0.022, 0.284], ["W", "2i", 0.2488, 0.5244, 0.2167], ["W", "2i", 0.2514, 0.5292, 0.7192], ["W", "2i", 0.257, 0.0267, 0.7815], ["O", "2i", -0.0001, 0.9667, 0.2828], ["O", "2i", 0.0019, 0.4663, 0.7805], ["O", "2i", 0.2178, 0.5351, 0.4947], ["O", "2i", 0.2154, 0.0342, 1.0052], ["O", "2i", 0.2169, 0.2586, 0.276], ["O", "2i", 0.214, 0.7588, 0.7693], ["O", "2i", 0.2855, 0.7589, 0.2246], ["O", "2i", 0.2835, 0.2585, 0.731], ["O", "2i", 0.2823, 0.488, 0.9947], ["O", "2i", 0.2843, 0.9871, 0.5054], ["O", "2i", 0.4979, 0.4655, 0.282], ["O", "2i", 0.4996, 0.0331, 0.2153]], "relaxed_in": "r²SCAN", "starting_structure": "a measured one from the Crystallography Open Database"}, "values": {"host_band_gap_eV": 2.97, "stable_charges": null, "transition_levels": [{"charges": "+4/+3", "above_valence_band_eV": null, "below_conduction_band_eV": null}, {"charges": "+3/+2", "above_valence_band_eV": 2.12, "below_conduction_band_eV": 0.85}, {"charges": "+2/0", "above_valence_band_eV": 2.32, "below_conduction_band_eV": 0.65}], "formation_energy_with_fermi_level_at_valence_band_top_eV": {"+4": null, "+3": -5.12, "+2": -3.0, "+1": -0.44, "0": 1.64}, "formation_energy_with_fermi_level_in_mid_gap_eV": null, "growth_for_these_energies": {"favours_the_defect": "most", "chemical_potentials_from_elements_at_0_K_eV": {"S": 0.0, "O": -2.18}, "in_equilibrium_with": ["elemental S", "solid WS₂ from the Materials Project"]}, "unpaired_electrons": {"+4": null, "+3": 1, "+2": 0, "0": 0}}, "ground_state": {"method": "r²SCAN", "program": "our DFT code", "energy_above_hull_meV_per_atom": 0, "magnetic_order": "none"}, "notes_on_the_results": {"notes": ["Charges from +4 to −2 were calculated, in a supercell of 64 atoms whose images lie 10.5 Å apart. There, at one mean-value k-point, away from Γ, VASP relaxed 23 defect structures with PBEsol, and then, with r²SCAN, the best at each charge that the defect held. A relaxation stops, often at its first step in the second functional, once it is predicted to gain under 4 meV more in the first or 8 meV in the second, and that gain is counted. One that runs out of steps may have up to 50 meV left. The size correction (after Kumagai and Oba) uses a static permittivity of 11 to 79 by axis. Of three sites it is on the one that is lowest at a charge of 0, by 0.01 and 0.22 eV in PBEsol. Its other charges were started only there, and on another site its levels may differ. Of the twelve sites that O has, only three were calculated.", "Aligned by the mean electrostatic potential, HSE06's valence-band top lies 0.68 eV below r²SCAN's, and its conduction-band bottom 0.29 eV above r²SCAN's, whose gap is 2.00 eV with the supercell's settings. These values leave out spin–orbit coupling, which narrows the ground state's gap by 0.05 eV. Unless it is said below, a deep level stays put while those edges move, so its depth changes by that edge's shift.", "The formation energies and levels are from single points in our DFT code with r²SCAN, at the same k-point, on the structures that VASP relaxed: the perfect cell's and the defect's at charges of +4, +3, +2, +1 and 0, and also as the trapped hole distorts it. The elements' energies are our DFT code's too, as the chemical potentials are. The structures, the spins, the orbitals that decide which states count and the relaxation that follows a capture are VASP's. So are r²SCAN's own gap and band edges above.", "The level (+2/0) takes more than one electron at once (negative U), and there the charge +1 lies 0.24 eV higher.", "At a charge of 0, it has 2 W at 2.16 to 2.51 Å, where O had 2 W at 1.76 to 2.17 Å, and lies 0.6 Å off the site. At a charge of +2, it has 1 O at 1.69 Å, where O had 1 W at 1.76 Å (of which 1 W is now 2.56 Å away), and lies 1.0 Å off the site, and one O atom has moved 0.7 Å towards the defect's site. At a charge of +3, with one unpaired electron and 84% of the atoms' spin on one S and one O, it has 1 O at 1.56 Å, where O had 1 W at 1.76 Å (of which 1 W is now 2.62 Å away), and lies 0.9 Å off the site, and one O atom has moved 0.8 Å towards the defect's site. At a charge of +4, it has 2 O at 1.60 to 1.67 Å, where O had 1 W at 1.76 Å (of which 1 W is now 3.48 Å away), and lies 1.8 Å off the site.", "At a charge of +4 at least one starting structure didn't settle, or rearranged the whole cell, and is left out.", "Where this defect's charge is +4 or +2, an atom has left its site, or a carrier lies some way off, so the defect has no clear centre. The size correction's point charge is then put at whichever of several places, among the defect's parts, makes the correction largest. One point charge describes so extended a defect only roughly, so those energies and their levels are less sure.", "O₂ is taken as no richer than at 1000 K and 1 bar, and all else is at 0 K. With the Fermi level near enough to the valence-band top its energy is below zero, so it would form until it had pushed the Fermi level back.", "No charge more positive than +4 was calculated, though it may reach one, so a level may be missing, and the formation energy too high. An electron that might trap itself beside it wasn't sought. Only the nearest neighbours are listed, so longer bonds may be left out. In such a compound of W, HSE06's gap may be too wide as well as too narrow, and the levels' depths err with it. The edges' error also passes into the formation energies of charged states, and of those with a shallow or localised carrier.", "At one or more charges, the potentials at the distant atoms, on which the correction for the supercell's size is aligned, disagree among themselves. So that correction is unusually uncertain there, and the values that it's likeliest to spoil aren't given.", "With two or more holes, this defect may have a lower structure than the search found, since the atoms around it can then bond or move in more ways than were tried. So the values that this is likeliest to change aren't given, and the others are for the structures that were found."]}, "run_times": {"this_property": ["Our DFT code, r²SCAN single point, 8 runs: from 15 s (64 atoms, 1 k-point) to 42 s (64 atoms, 1 k-point, spin-polarised, charged cell) on 4 vCPUs (Intel Xeon), summing to 3.4 min.", "Our DFT code, HSE06 single point (32 atoms, 3×3×3 k-mesh): 2.1 min on 32 vCPUs (AMD EPYC).", "Our DFT code, r²SCAN single point with band energies (32 atoms, 48 k-points, bands at 4 k-points): 31 s on 16 vCPUs (Intel Xeon).", "Our DFT code, r²SCAN single point with band energies (32 atoms, 48 k-points, bands at 12 k-points): 3.9 min on 4 vCPUs (Intel Xeon).", "Our DFT code, r²SCAN DFPT Γ-point phonons, permittivity and Born charges with their ground state (32 atoms, 36 k-points, further k-points of its own for the field's response): 4.0 min on 16 vCPUs (AMD EPYC).", "pydefect, finite-size charge corrections, 33 runs: 2 to 4 s each on 4 vCPUs, summing to 75 s.", "Its runs, timed or not, include those on the perfect crystal, and any on an element, but not those behind its hull of competing phases."]}}